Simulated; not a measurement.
{"formula": "C7H11ClN2O2S", "space_group": "P-1", "property": "Bader charges", "method": {"name": "r²SCAN+rVV10, with Bader's analysis of the density", "program": "our DFT code", "known_error": "In our tests on over 100 crystals, our DFT code's and VASP's mean charges of an element differed by 0.01 e in the median, and by about 0.3 e at most, in perchlorates, where our DFT code's match a calculation with all the electrons."}, "notes": ["Sites are numbered by element in the order of the structure's list, and are given only where an element's atoms differ by 0.05 e or more.", "A Bader charge is not an oxidation state: in a salt it's usually smaller, and in an alloy it also counts how the atoms share the space.", "Our own script averages the atoms' charges, and gives any maximum of the density on a bond between two like atoms of a non-metal or metalloid to those atoms.", "The remaining notes are on the crystal's structure and ground state.", "In a crystal of molecules, the gap in r²SCAN+rVV10 was typically 35 to 45% narrower than by G₀W₀ in our tests."], "structure": {"cell": {"a": 6.583, "b": 8.412, "c": 8.685, "alpha": 80.32, "beta": 86.1, "gamma": 83.79}, "sites": [["C", "2i", 0.067, 0.2976, 0.4458], ["C", "2i", 0.0952, 0.8655, 0.3459], ["C", "2i", 0.1947, 0.4972, 0.1881], ["C", "2i", 0.213, 0.8187, 0.6005], ["C", "2i", 0.2385, 0.0273, 0.1258], ["C", "2i", 0.2397, 0.8914, 0.4442], ["C", "2i", 0.3231, 0.7558, 0.8577], ["H", "2i", 0.0348, 0.547, 0.1848], ["H", "2i", 0.1668, 0.2497, 0.6758], ["H", "2i", 0.1757, 0.7921, 0.913], ["H", "2i", 0.2, 0.0661, 0.0048], ["H", "2i", 0.224, 0.4036, 0.1144], ["H", "2i", 0.2297, 0.1324, 0.1851], ["H", "2i", 0.2981, 0.5907, 0.1509], ["H", "2i", 0.3361, 0.6263, 0.853], ["H", "2i", 0.3673, 0.9607, 0.4037], ["H", "2i", 0.389, 0.9586, 0.1344], ["H", "2i", 0.4474, 0.7864, 0.9197], ["O", "2i", 0.0843, 0.9233, 0.1957], ["O", "2i", 0.3427, 0.8457, 0.7006], ["N", "2i", 0.0581, 0.2271, 0.5978], ["N", "2i", 0.0634, 0.7261, 0.6544], ["S", "2i", 0.2612, 0.4219, 0.3872], ["Cl", "2i", 0.362, 0.3088, 0.8024]], "relaxed_in": "r²SCAN+rVV10", "starting_structure": "a measured one from the Crystallography Open Database"}, "values": {"mean_charges_e": {"C": 0.58, "H": 0.13, "O": -1.16, "N": -1.33, "S": 0.26, "Cl": -0.76}, "charges_of_unlike_sites_e": {"C1": 1.01, "C2": 1.16, "C3": -0.16, "C4": 1.23, "C5": 0.36, "C6": 0.07, "C7": 0.38, "H1": 0.1, "H2": 0.53, "H3": 0.06, "H4": 0.11, "H5": 0.08, "H6": 0.05, "H7": 0.1, "H8": 0.1, "H9": 0.13, "H10": 0.1, "H11": 0.07, "N1": -1.36, "N2": -1.3}, "mean_basin_volumes_Å3": {"C": 8.3, "H": 5.5, "O": 14.2, "N": 13.5, "S": 25.3, "Cl": 34.8}}, "ground_state": {"method": "r²SCAN+rVV10", "program": "our DFT code", "energy_above_hull_meV_per_atom": 233, "magnetic_order": "none"}, "run_times": {"this_property": ["Our DFT code, r²SCAN+rVV10 single point with Bader charges (48 atoms, 90 k-points): 28 s on 16 vCPUs (AMD EPYC)."]}}